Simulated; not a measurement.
{"formula": "CaMn6SiO12", "space_group": "I4_1/acd", "property": "Bader charges", "method": {"name": "r²SCAN+U (U = 1.7 eV on Mn), with Bader's analysis of the density", "program": "our DFT code", "known_error": "In our tests on over 100 crystals, our DFT code's and VASP's mean charges of an element differed by 0.01 e in the median, and by about 0.3 e at most, in perchlorates, where our DFT code's match a calculation with all the electrons."}, "notes": ["Sites are numbered by element in the order of the structure's list, and are given only where an element's atoms differ by 0.05 e or more.", "A Bader charge is not an oxidation state: in a salt it's usually smaller, and in an alloy it also counts how the atoms share the space.", "Our own script averages the atoms' charges, and gives any maximum of the density on a bond between two like atoms of a non-metal or metalloid to those atoms.", "The remaining notes are on the crystal's structure and ground state.", "In our tests on oxides, the gap in r²SCAN with a U missed measured ones by 0.5 eV on average, and was about as often too wide as too narrow.", "r²SCAN+U can choose the wrong magnetic order, or give one to a crystal that really has none."], "values": {"mean_charges_e": {"Ca": 1.59, "Mn": 1.85, "Si": 3.31, "O": -1.33}, "charges_of_unlike_sites_e": {"O1": -1.56, "O2": -1.24, "O3": -1.2}, "mean_basin_volumes_Å3": {"Ca": 10.5, "Mn": 8.3, "Si": 2.7, "O": 12.5}}, "structure": {"origin_choice": 2, "cell": {"a": 9.495, "c": 18.913}, "sites": [["Ca", "8b", 0, 0.25, 0.125], ["Mn", "16c", 0, 0, 0], ["Mn", "16e", 0.0282, 0, 0.25], ["Mn", "16f", 0.2373, 0.4873, 0.125], ["Si", "8a", 0, 0.25, 0.375], ["O", "32g", 0.0818, 0.1376, 0.9247], ["O", "32g", 0.1161, 0.0958, 0.698], ["O", "32g", 0.1416, 0.0798, 0.0566]], "relaxed_in": "r²SCAN+U (U = 1.7 eV on Mn)", "starting_structure": "a measured one from the Crystallography Open Database"}, "ground_state": {"method": "r²SCAN+U", "program": "our DFT code", "energy_above_hull_meV_per_atom": 0, "magnetic_order": "ferromagnetic"}, "notes_on_the_results": {"notes": ["The remaining notes are on the crystal's structure and ground state.", "The gap depends on the magnetic order: on the k-points of the final runs in r²SCAN+U, an order with opposed spins at +19.2 meV per Mn has a gap about 0.4 eV wider than the given order's."]}, "run_times": {"this_property": ["Our DFT code, r²SCAN+U single point with Bader charges (80 atoms, 64 k-points, spin-polarised): 4.5 min on 16 vCPUs (AMD EPYC)."]}}